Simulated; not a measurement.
{"formula": "Sc3PtSi3", "space_group": "Pnma", "property": "dilute substitutional solute", "of": {"solute": "B", "on_the_site_of": "Si"}, "method": {"name": "r²SCAN supercell, relaxed in a fixed cell and corrected for its strain", "program": "dft", "known_error": "In pure non-magnetic metals, plain r²SCAN missed 22 measured heats of solution by 0.13 eV on average and up to 0.5, 32 changes of volume by 0.6 Å³ and up to 3.8, with transition metals' the worst, and 18 bindings with a vacancy by 0.07 eV and up to 0.2, and all three heats at saturation were 0.3 to 0.7 eV too high; no compound was checked."}, "notes": ["One atom of B took the place of one of Si in a supercell of 84 atoms that repeats every 10.2 Å, and the atoms were relaxed in the fixed cell. Each of three unlike sites was calculated.", "An element's sites are numbered in the order in which the structure lists them.", "The values leave out spin–orbit coupling."], "caution": "Some of these results are doubtful; see the notes after them.", "structure": {"cell": {"a": 11.692, "b": 4.034, "c": 10.21}, "sites": [["Sc", "4c", 0.0213, 0.25, 0.1238], ["Sc", "4c", 0.0992, 0.25, 0.4198], ["Sc", "4c", 0.3009, 0.25, 0.1581], ["Pt", "4c", 0.1787, 0.25, 0.8864], ["Si", "4c", 0.0428, 0.25, 0.6892], ["Si", "4c", 0.3246, 0.25, 0.5162], ["Si", "4c", 0.3441, 0.25, 0.7468]], "relaxed_in": "r²SCAN", "starting_structure": "a calculated one from the Materials Project"}, "values": {"replaces": "Si", "site": ["Si", "4c", 0.3441, 0.25, 0.7468], "heat_of_solution_from_its_element_eV": -0.43, "chemical_potential_of_the_replaced_atom_for_that_heat_from_its_element_eV": -1.2, "heat_of_solution_at_saturation_eV": 0.64, "change_of_volume_Å3_per_solute_atom": -9.1}, "ground_state": {"method": "r²SCAN", "program": "dft", "energy_above_hull_meV_per_atom": 0, "magnetic_order": "none"}, "notes_on_the_results": {"notes": ["Its heat of solution on Si3 is −0.43 eV, counted from α-rhombohedral B (space group R-3m), so dissolving it gives off heat. That is for the growth of the host that favours the solute most, with a chemical potential, counted from the element at 0 K, of −1.20 eV for Si, in equilibrium with solid ScPt from OQMD and solid Sc₅Si₃ from the Materials Project. The heat would be −0.07 eV on Si2 and 0.16 eV on Si1. At saturation the heat on Si3 is 0.64 eV, with chemical potentials, counted from the elements at 0 K, of −1.07 eV for B and −1.20 eV for Si, in equilibrium with solid ScB₂ from the Materials Project, solid ScPt from OQMD and solid Sc₅Si₃ from the Materials Project. That heat depends on how stable solid ScPt really is, for which only a predicted structure was used. The higher the heat at saturation, the less dissolves there. The other elements' sites weren't calculated, and may be cheaper.", "With the B on Si3, relaxing moves the nearest atoms: 2 Si by 0.14 Å inwards on average; 1 Pt by 0.18 Å inwards; 4 Sc by 0.11 Å inwards. The B ends 0.10 Å off the site, and as nearest neighbours has 2 Si at 2.14 to 2.24 Å, 1 Pt at 2.32 Å and 4 Sc at 2.69 Å. By the cell's stress and the host's bulk modulus, each atom of B would shrink the crystal by 9.1 Å³, or 53% of a mean atom's volume. For the fixed cell's strain, 0.02 eV has been taken off its energy there. The B itself has next to no moment. The cell has a net moment of 0.23 μB. The heat is that of this magnetic state, though a real metal may screen such moments, and the functional may overstate them.", "On Si2 the B would change the volume by −9.6 Å³, and has 1 Si at 2.11 Å, 2 Pt at 2.32 Å and 2 Sc at 2.59 to 2.71 Å. On Si1 it would change the volume by −8.1 Å³, and has 1 Si at 2.18 Å, 1 Pt at 2.45 Å and 7 Sc at 2.66 to 2.88 Å.", "No site between the atoms was calculated, and B usually prefers one in a metal. Each cell was relaxed again after the B had been pushed 0.3 Å off its place, so that no symmetry could hold it. That gained no more than 0.02 eV. A lower form may still have been missed. Zero-point motion and the entropy of vibrations are left out.", "The remaining notes are on the crystal's structure and ground state.", "Learned potentials relaxed some other structures of this formula and put them higher, and DFT didn't calculate them, so one may still be lower."]}, "run_times": {"this_property": ["Choice of a supercell: 3 s on 16 vCPUs (AMD EPYC).", "r²SCAN single point (28 atoms, 360 k-points): 95 s on 4 vCPUs (Intel Xeon 6975P-C).", "r²SCAN single point, 8 runs: from 24 s (28 atoms, 360 k-points) to 45 min (84 atoms, 120 k-points, spin-polarised) on 16 vCPUs, summing to 86 min.", "r²SCAN relaxation in a fixed cell, 11 runs (84 atoms, 3×3×3 k-mesh): from 58 s (4 steps) to 18 min (spin-polarised, 7 steps) on 16 vCPUs, summing to 50 min.", "Together these used 36 vCPU-hours.", "Its runs, timed or not, include those on the perfect crystal, but not any shared ones behind its elements' energies and its competing phases."]}}